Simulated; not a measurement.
{"formula": "Ce4FeO10", "space_group": "P2/c", "property": "effective masses", "method": {"name": "r²SCAN+U without spin–orbit coupling or phonons, as the bare bands' conductivity masses, averaged over each edge's carriers at 300 K", "program": "The DFT code and BoltzTraP2 26.3.1"}, "notes": ["A carrier's mass is the harmonic mean over directions.", "The distance to the next band is the least at one k-point, among the states within 0.1 eV of the edge.", "The moments are held in their order, which a real crystal may have lost at 300 K. Another order, even of nearly the same energy, can halve or double a heavy mass.", "Values are capped at 50 mₑ. A heavier mass is only rough, and the interpolation's noise can make it far too light.", "These masses can depend strongly on the U, and with the same U two codes differed by a quarter in one of our tests. Real carriers in such a crystal may hop as small polarons, which are left out.", "The remaining notes are on the crystal's structure and ground state.", "In our tests on oxides, the gap in r²SCAN with a U missed measured ones by 0.5 eV on average, and was about as often too wide as too narrow.", "r²SCAN+U can choose the wrong magnetic order, or give one to a crystal that really has none."], "caution": "Some of these results are doubtful; see the notes after them.", "structure": {"cell": {"a": 15.126, "b": 3.827, "c": 6.634, "beta": 97.1}, "sites": [["Ce", "4g", 0.1844, 0.249, 0.1611], ["Ce", "4g", 0.3948, 0.2501, 0.5536], ["Fe", "2e", 0, 0.7212, 0.25], ["O", "4g", 0.0265, 0.2573, 0.1121], ["O", "4g", 0.1313, 0.2493, 0.8122], ["O", "4g", 0.2372, 0.2503, 0.5089], ["O", "4g", 0.3421, 0.2497, 0.2054], ["O", "4g", 0.4475, 0.2501, 0.9018]], "relaxed_in": "r²SCAN+U (U = 1 eV on Ce and 2.5 eV on Fe)", "starting_structure": "a calculated one from the Alexandria database"}, "values": {"electron_mass_mₑ": 1.9, "electron_masses_by_direction_mₑ": {"along c": 1.1, "along b": 1.4, "normal to the bc plane": "over 50"}, "electron_density_of_states_mass_mₑ": 2.2, "effective_density_of_conduction_states_at_300_K_per_cm3": 8.3e+19, "distance_to_the_next_conduction_band_of_its_spin_eV": 0.29, "hole_mass_mₑ": 3.5, "hole_masses_by_direction_mₑ": {"along b": 1.3, "along c": 9.4, "normal to the bc plane": "over 50"}, "hole_density_of_states_mass_mₑ": 9.0, "effective_density_of_valence_states_at_300_K_per_cm3": 6.8e+20, "distance_to_the_next_valence_band_of_its_spin_eV": 0.0}, "ground_state": {"method": "r²SCAN+U", "program": "dft", "energy_above_hull_meV_per_atom": 124, "magnetic_order": "antiferromagnetic"}, "notes_on_the_results": {"notes": ["Electrons: 1.10 mₑ along c, 1.42 along b and over 100000 normal to the bc plane, with a harmonic mean of 1.86. Their density-of-states mass, with all bands and valleys, is 2.22 mₑ. At the edge's own wavevector, the next band of its spin lies 0.40 eV higher. Among the states within 0.1 eV of the edge, that vertical distance falls to about 0.29 eV.", "Holes: 1.33 mₑ along b, 9.36 along c and over 2600 normal to the bc plane, with a harmonic mean of 3.49. Their density-of-states mass, with all bands and valleys, is 9.00 mₑ. At the edge's own wavevector, the next band of its spin lies 0.01 eV lower. Among the states within 0.1 eV of the edge, that vertical distance falls to zero.", "The gap of these bands, 1.01 eV, is well under HSE06's, 2.12, but HSE06 can overstate the gaps of such compounds, so either may be the nearer.", "The conduction band may be cerium's 4f, which r²SCAN misplaces.", "The magnetic cell is twice as large as the crystal's primitive cell. That folds the bands, so the next band can be the same one, brought from another wavevector.", "The remaining notes are on the crystal's structure and ground state.", "The crystal's relaxation began in space group R-3m with 15 atoms in the primitive cell, and didn't keep that symmetry.", "Against the structure on which the magnetic orders were first compared, the lowest one's relaxation strains the crystal by up to 1.5% and shifts atoms by up to 0.15 Å."], "on_the_method": {"known_error": "We have no test on magnets or on bands as narrow as its holes', whose masses depend strongly on the functional and the U, and whose real carriers often hop as small polarons."}}, "run_times": {"this_property": ["r²SCAN+U single point with band energies, 10 runs (60 atoms, 128 k-points, spin-polarised): from 13 min (bands at 25 k-points) to 42 min (bands at 130 k-points) on 16 vCPUs, summing to 4.4 h.", "BoltzTraP2, band interpolation and Boltzmann transport (60 atoms, 16 bands, 440 irreducible k-points): 4 s on 4 vCPUs (AMD EPYC).", "Together these used 71 vCPU-hours."]}}